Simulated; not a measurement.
{"formula": "Ni2ZrGe", "space_group": "Cmcm", "property": "band gap", "method": {"name": "HSE06, without phonons or spin–orbit coupling", "program": "dft", "known_error": "In our tests HSE06 closed several narrow gaps, of up to 0.3 eV, and an optical one of 0.75 eV. A zero can also be false where the real crystal has a lower symmetry."}, "structure": {"cell": {"a": 3.717, "b": 9.526, "c": 6.435}, "sites": [["Ni", "8f", 0, 0.1306, 0.0549], ["Zr", "4c", 0, 0.4377, 0.25], ["Ge", "4c", 0, 0.7227, 0.25]], "relaxed_in": "r²SCAN", "starting_structure": "a calculated one from the Alexandria database"}, "values": {"band_gap_eV": 0.0}, "ground_state": {"method": "r²SCAN", "program": "dft", "energy_above_hull_meV_per_atom": 75, "band_gap_eV": 0.0, "magnetic_order": "none"}, "notes_on_the_results": {"notes": ["The remaining notes are on the crystal's structure and ground state.", "Another structure of this formula, one from Alexandria in space group P6_3/mmc, lies 43 meV per atom below the crystal."]}, "run_times": {"this_property": ["HSE06 single point with band energies (8 atoms, 144 k-points, bands at 7 k-points): 18 s on 16 vCPUs (AMD EPYC)."]}}